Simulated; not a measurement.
{"formula": "LiY(BH4)4", "space_group": "P-42m", "property": "effective masses", "method": {"name": "r²SCAN+rVV10 without spin–orbit coupling or phonons, as the bare bands' conductivity masses, averaged over each edge's carriers at 300 K", "program": "The DFT code and BoltzTraP2 26.3.1", "known_error": "In our tests against HSE06 with spin–orbit coupling, r²SCAN's mean masses were 8% off for the electrons of 12 semiconductors and 13% off for the holes of nine, which were mostly too light."}, "notes": ["A carrier's mass is the harmonic mean over directions.", "The distance to the next band is the least at one k-point, among the states within 0.1 eV of the edge.", "Coordinates of k are in the reciprocal axes of the conventional cell.", "The remaining notes are on the crystal's structure and ground state.", "The gap in r²SCAN+rVV10 is typically 20 to 30% too narrow, by our tests."], "structure": {"cell": {"a": 6.127, "c": 5.538}, "sites": [["Li", "1a", 0, 0, 0], ["Y", "1d", 0.5, 0.5, 0], ["B", "4n", 0.2517, 0.2517, 0.2197], ["H", "4n", 0.131, 0.131, 0.3258], ["H", "4n", 0.2344, 0.2344, 0.9974], ["H", "8o", 0.2131, 0.4442, 0.2664]], "relaxed_in": "r²SCAN+rVV10", "starting_structure": "a calculated one from the Materials Project"}, "values": {"electron_mass_mₑ": 3.0, "electron_masses_by_direction_mₑ": {"in the ab plane": 3.2, "along c": 2.7}, "electron_density_of_states_mass_mₑ": 5.9, "effective_density_of_conduction_states_at_300_K_per_cm3": 3.6e+20, "conduction_bottom_at": "near k = (0.2, 0.07, 0)", "distance_to_the_next_conduction_band_eV": 0.22, "hole_mass_mₑ": 2.2, "hole_masses_by_direction_mₑ": {"in the ab plane": 2.3, "along c": 2.2}, "hole_density_of_states_mass_mₑ": 2.9, "effective_density_of_valence_states_at_300_K_per_cm3": 1.2e+20, "valence_top_at": "M", "distance_to_the_next_valence_band_eV": 0.25}, "ground_state": {"method": "r²SCAN+rVV10", "program": "dft", "energy_above_hull_meV_per_atom": 15, "magnetic_order": "none"}, "run_times": {"this_property": ["r²SCAN+rVV10 single point with band energies, 5 runs (22 atoms, 48 k-points): from 7 s (bands at 36 k-points) to 12 s (bands at 320 k-points) on 16 vCPUs (AMD EPYC), summing to 49 s.", "r²SCAN+rVV10 single point with band energies (22 atoms, 48 k-points, bands at 1 k-point): 8 s on 4 vCPUs (AMD EPYC).", "BoltzTraP2, band interpolation and Boltzmann transport (22 atoms, 7 bands, 404 irreducible k-points): 5 s on 4 vCPUs (AMD EPYC).", "Together these used 14 vCPU-minutes."]}}